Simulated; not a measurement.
{"material": "amorphous SiO₂/largely crystalline HfO₂ with an oxide layer of 75% Eu and 25% Ga", "family": "dipole layers between amorphous silica and largely crystalline hafnia", "design": {"dopant": "Ga", "codopant": "Eu", "share": 75}, "added_cations_1e14_per_cm2": {"Eu": 5.44, "Ga": 1.81}, "method": "Learned potentials made this structure. NEP89 quenched the two films, and PET-MAD relaxed them, and then, with every mass set to 25 u, melted the middle of the stack at 5000 K, held it at 3200 K for 4.5 ps, cooled it to 1400 K in 9 ps and then to 100 K, and relaxed it. r²SCAN in VASP at 420 eV (PAW, Γ point, dipole correction) then relaxed it for up to 12 steps, towards 0.12 eV/Å. Atoms tagged 0 stayed where the potentials put them, and those tagged 2 moved as one body. A threshold shift is the vacuum step of a blank, which is the same stack with a layer of HfO₂, less this stack's. The learned potential is poor for open 4f shells, so it melted Y in place of Eu, and only the DFT relaxation tells the two apart. There Eu is trivalent, with its 4f electrons held in the core, so their levels are left out of the gap. Our DFT code has no PAW file of Eu, Gd or Yb with 4f in the core, so VASP calculated these cells. The undoped ones are our DFT code's.", "check_against_measurements": "This method missed its check: for six elements, differences between mean shifts were 0.32 V off, where 0.25 was allowed and predicting no change gives 0.44. That supports a large change's direction, and not its size. The other quantities are unchecked. No measured shift was compared for Eu. No measured shift was compared for Ga.", "limits": "There is no silicon channel, gate metal or fixed charge, and the layer was put at the interface by hand. The potentials have no explicit long-range electrostatics. PET-MAD's energies favour large dipoles more than r²SCAN's do, so it probably exaggerates differences between layers. The slab's free faces can set its gap. The melt's height is fixed by an assumed volume for each oxide, which the added thickness mostly repeats.", "note": "This is one small glass. Its step scatters from glass to glass by 0.6 to 1.2 V, depending on the layer, so only the mean of many is a prediction. A state's shares are of its weight inside VASP's PAW spheres, and another division would give other shares.", "zero_of_the_shifts": "The blank only adds HfO₂ to HfO₂, which should shift nothing, yet its vacuum step lies 0.26 ± 0.05 V from that of the stack with no layer, for an unknown cause. So the zero of these shifts is unsure by about that much, and those from the blank were mostly more negative than the measured ones.", "threshold_shift_of_all_cells_V": {"mean": -0.338, "standard_error": 0.074, "cells": 128, "mean_from_the_stack_with_no_layer": -0.073}, "r2SCAN": {"vacuum_step_hafnia_less_silica_eV": -0.851, "slab_gap_eV": 4.086, "highest_filled_state_shares": {"Si": 0.01, "O": 0.96, "Hf": 0.01, "Ga": 0.0, "Eu": 0.02}, "lowest_empty_state_shares": {"Si": 0.01, "O": 0.3, "Hf": 0.41, "Ga": 0.18, "Eu": 0.1}, "threshold_shift_V": -0.776, "largest_force_left_eV_per_angstrom": 0.258, "dopants": {"Eu": {"effective_coordination_number": 4.78, "oxygen_bond_angstrom": 2.257, "share_of_its_oxygens_on_Si": 0.7, "share_of_its_oxygens_on_Hf": 0.35}, "Ga": {"effective_coordination_number": 4.0, "oxygen_bond_angstrom": 1.861, "share_of_its_oxygens_on_Si": 0.38, "share_of_its_oxygens_on_Hf": 0.62}}, "Si_O_Si_bridges": 41, "oxygens_on_one_Si": 15, "O_O_bonds": 0}, "structure_from_the_learned_potentials": {"cell_angstrom": [10.5, 10.5, 29.0], "elements": "Si Si O O Si O O Si O Si Si Si O O O O Si Si O O O O Si O O O O O Si O Si O O O O O Si O Si O Si O O O O O O O O O Si O Si Si Si Si O Si O O O O O Si Si O O O O O O Si O O O O O O Hf O O O O O Hf O O Hf O Hf O O Hf O O O Hf Hf O Hf Hf O O Hf O O O O Hf Hf O Hf Hf Hf O O O O Hf O O O O O O O Hf O Hf Hf O O Hf O O O O Hf Hf Hf O Hf O O O Ga O Eu O O Ga Eu O Eu O Eu O O Eu O Eu O O O", "tags": "10011110111001011101001010100101101010011100011111101000111000010011101011221221211222222111112112122221121222212121111222111111212221212121112211111111111111111111", "positions_angstrom": [[5.56, 6.447, 13.066], [10.06, 7.42, 6.261], [2.42, 7.739, 7.399], [3.622, 8.039, 9.758], [7.606, 2.493, 14.949], [0.534, 3.614, 9.228], [5.212, 2.713, 11.955], [6.4, 3.985, 6.807], [5.445, 9.645, 10.266], [1.108, 0.789, 12.227], [5.361, 4.675, 15.467], [7.18, 6.887, 5.955], [9.618, 8.591, 7.313], [2.232, 1.54, 13.198], [2.889, 2.609, 8.323], [0.702, 9.076, 9.464], [10.495, 4.807, 10.192], [7.47, 4.44, 9.606], [6.654, 5.325, 5.865], [0.139, 6.394, 9.696], [2.307, 5.9, 5.604], [6.117, 7.909, 5.224], [5.499, 4.109, 10.965], [0.992, 3.598, 6.798], [4.077, 4.24, 10.036], [8.722, 7.001, 5.395], [9.686, 8.287, 11.484], [6.251, 1.048, 8.371], [8.091, 9.01, 7.678], [5.047, 5.096, 12.29], [3.432, 8.661, 8.25], [1.628, 0.679, 10.658], [3.398, 9.693, 11.935], [0.709, 1.144, 8.245], [6.673, 3.153, 10.203], [4.889, 4.062, 7.377], [7.881, 7.798, 14.513], [2.571, 5.163, 8.078], [4.986, 8.916, 5.849], [4.826, 7.595, 12.136], [1.448, 10.499, 9.184], [6.965, 1.356, 15.986], [0.806, 8.001, 5.357], [0.138, 6.085, 7.022], [6.625, 2.439, 6.226], [0.818, 4.633, 11.542], [7.13, 0.772, 11.107], [7.745, 9.361, 13.953], [7.529, 1.94, 13.365], [8.904, 4.595, 10.258], [4.332, 8.754, 11.062], [2.778, 10.134, 8.242], [0.38, 7.815, 10.485], [1.266, 2.675, 8.132], [3.678, 4.028, 8.444], [6.469, 0.862, 6.746], [6.378, 5.455, 10.262], [6.308, 1.606, 12.344], [6.647, 3.824, 14.943], [7.447, 4.266, 8.007], [7.717, 10.283, 6.69], [4.834, 8.659, 7.455], [3.55, 8.438, 5.162], [6.612, 0.08, 9.672], [1.484, 5.181, 6.852], [7.299, 7.582, 7.44], [10.179, 1.504, 12.275], [7.839, 9.602, 9.186], [5.01, 6.13, 14.591], [5.354, 0.035, 5.822], [5.727, 5.26, 16.934], [2.321, 7.546, 5.784], [8.13, 9.717, 18.121], [9.144, 2.757, 15.228], [3.679, 4.404, 23.786], [6.125, 7.898, 23.834], [7.848, 0.916, 20.11], [6.444, 6.146, 22.022], [7.561, 0.899, 22.302], [0.338, 6.305, 18.362], [3.724, 6.143, 21.826], [2.074, 5.957, 13.679], [2.636, 7.913, 20.074], [8.978, 9.646, 21.825], [7.562, 4.398, 22.308], [8.932, 7.899, 23.783], [3.678, 0.899, 23.777], [2.313, 7.896, 22.304], [6.12, 0.894, 23.827], [1.328, 4.381, 18.4], [5.206, 0.776, 19.801], [2.666, 2.638, 18.298], [9.314, 9.657, 19.76], [7.073, 6.891, 13.372], [8.926, 0.901, 23.778], [7.773, 8.011, 20.072], [1.349, 0.987, 18.536], [10.226, 6.146, 23.411], [2.663, 0.827, 20.16], [2.313, 4.398, 22.308], [4.978, 9.644, 23.406], [6.443, 2.649, 22.02], [1.198, 9.647, 22.024], [6.69, 4.323, 18.433], [2.603, 4.431, 20.174], [6.123, 4.394, 23.838], [10.263, 7.895, 20.263], [8.972, 2.652, 21.826], [4.975, 6.145, 23.414], [2.31, 0.898, 22.306], [3.723, 2.654, 21.827], [9.224, 6.15, 19.74], [7.564, 7.896, 22.308], [4.058, 2.635, 19.678], [1.194, 6.146, 22.017], [1.212, 4.352, 16.344], [7.849, 4.404, 20.192], [10.392, 0.909, 19.982], [9.28, 2.669, 19.719], [8.93, 4.404, 23.784], [3.726, 9.644, 21.821], [1.193, 2.647, 22.016], [0.169, 2.616, 18.17], [5.127, 7.782, 19.227], [10.345, 4.411, 19.889], [7.973, 2.731, 18.182], [2.304, 9.708, 16.16], [7.814, 6.176, 18.248], [10.225, 9.646, 23.413], [3.888, 6.115, 19.681], [0.875, 7.894, 23.834], [0.869, 0.898, 23.835], [4.975, 2.647, 23.413], [5.155, 4.552, 19.754], [0.873, 4.394, 23.834], [5.678, 9.806, 17.621], [3.682, 7.897, 23.776], [4.104, 9.63, 19.611], [10.224, 2.647, 23.411], [6.91, 8.07, 18.123], [5.482, 2.618, 18.191], [6.735, 0.994, 18.338], [6.449, 9.645, 22.014], [8.972, 6.149, 21.825], [0.515, 9.498, 18.36], [1.108, 7.852, 18.985], [2.998, 9.922, 17.986], [8.976, 10.188, 12.327], [1.773, 7.95, 15.583], [5.477, 0.535, 13.252], [3.655, 0.374, 13.273], [2.671, 5.588, 11.716], [2.904, 5.87, 18.01], [2.702, 5.798, 15.703], [1.224, 0.842, 16.323], [6.061, 10.02, 15.329], [0.74, 9.887, 13.041], [3.812, 10.101, 14.971], [0.712, 7.69, 13.54], [7.033, 7.992, 15.946], [0.718, 2.644, 15.179], [1.628, 7.474, 11.475], [9.381, 7.334, 14.591], [3.936, 3.981, 15.409]]}, "structure_after_r2SCAN": {"cell_angstrom": [10.5, 10.5, 29.0], "elements": "Si Si O O Si O O Si O Si Si Si O O O O Si Si O O O O Si O O O O O Si O Si O O O O O Si O Si O Si O O O O O O O O O Si O Si Si Si Si O Si O O O O O Si Si O O O O O O Si O O O O O O Hf O O O O O Hf O O Hf O Hf O O Hf O O O Hf Hf O Hf Hf O O Hf O O O O Hf Hf O Hf Hf Hf O O O O Hf O O O O O O O Hf O Hf Hf O O Hf O O O O Hf Hf Hf O Hf O O O Ga O Eu O O Ga Eu O Eu O Eu O O Eu O Eu O O O", "tags": "10011110111001011101001010100101101010011100011111101000111000010011101011221221211222222111112112122221121222212121111222111111212221212121112211111111111111111111", "positions_angstrom": [[5.707, 6.588, 12.913], [10.06, 7.42, 6.261], [2.42, 7.739, 7.399], [3.611, 8.053, 9.748], [7.82, 2.773, 14.727], [0.532, 3.616, 9.234], [5.126, 2.783, 11.781], [6.4, 3.985, 6.807], [5.44, 9.656, 10.203], [1.107, 0.945, 12.083], [5.512, 4.851, 15.299], [7.18, 6.887, 5.955], [9.618, 8.591, 7.313], [2.225, 1.75, 13.013], [2.889, 2.609, 8.323], [0.68, 9.15, 9.471], [10.572, 4.87, 10.164], [7.526, 4.601, 9.576], [6.654, 5.325, 5.865], [0.434, 6.421, 9.648], [2.307, 5.9, 5.604], [6.117, 7.909, 5.224], [5.548, 4.206, 10.9], [0.992, 3.598, 6.798], [4.115, 4.282, 9.994], [8.722, 7.001, 5.395], [9.719, 8.196, 11.424], [6.251, 1.048, 8.371], [8.091, 9.01, 7.678], [5.262, 5.174, 12.232], [3.432, 8.661, 8.25], [1.769, 0.752, 10.582], [3.439, 9.778, 11.922], [0.709, 1.144, 8.245], [6.904, 3.331, 10.405], [4.889, 4.062, 7.377], [7.909, 8.031, 14.408], [2.571, 5.163, 8.078], [4.986, 8.916, 5.849], [4.838, 7.643, 12.026], [1.477, 10.532, 9.167], [7.211, 1.665, 15.81], [0.806, 8.001, 5.357], [0.138, 6.085, 7.022], [6.625, 2.439, 6.226], [0.822, 4.68, 11.557], [7.11, 0.864, 10.994], [7.824, 9.575, 13.809], [7.545, 2.201, 13.183], [8.967, 4.927, 10.129], [4.314, 8.824, 11.025], [2.778, 10.134, 8.242], [0.472, 7.849, 10.461], [1.266, 2.675, 8.132], [3.678, 4.028, 8.444], [6.469, 0.862, 6.746], [6.316, 5.564, 10.048], [6.336, 1.794, 12.186], [6.883, 4.124, 14.822], [7.447, 4.266, 8.007], [7.717, 10.283, 6.69], [4.834, 8.659, 7.455], [3.55, 8.438, 5.162], [6.604, 0.085, 9.642], [1.484, 5.181, 6.852], [7.299, 7.582, 7.44], [10.163, 1.596, 11.917], [7.853, 9.606, 9.192], [5.165, 6.318, 14.425], [5.354, 0.035, 5.822], [5.792, 5.572, 16.728], [2.321, 7.546, 5.784], [8.41, 10.116, 17.826], [9.373, 3.051, 14.876], [4.023, 4.873, 23.456], [6.468, 8.367, 23.504], [8.187, 1.369, 19.8], [6.788, 6.615, 21.692], [7.905, 1.367, 21.972], [0.535, 6.721, 18.051], [4.067, 6.612, 21.496], [2.094, 6.012, 13.633], [2.952, 8.407, 19.77], [9.322, 10.115, 21.495], [7.905, 4.866, 21.978], [9.276, 8.368, 23.453], [4.022, 1.368, 23.447], [2.656, 8.364, 21.974], [6.463, 1.363, 23.497], [1.586, 4.852, 18.198], [5.516, 1.264, 19.546], [2.966, 3.132, 18.026], [9.647, 10.088, 19.422], [7.186, 7.129, 13.197], [9.269, 1.369, 23.448], [8.107, 8.434, 19.789], [1.69, 1.508, 18.226], [10.57, 6.615, 23.081], [2.991, 1.3, 19.843], [2.656, 4.866, 21.978], [5.321, 10.113, 23.076], [6.787, 3.117, 21.69], [1.542, 10.116, 21.694], [6.978, 4.747, 18.149], [2.92, 4.896, 19.887], [6.467, 4.862, 23.508], [10.586, 8.356, 19.903], [9.315, 3.12, 21.496], [5.318, 6.614, 23.084], [2.653, 1.367, 21.976], [4.066, 3.123, 21.497], [9.497, 6.601, 19.422], [7.908, 8.365, 21.977], [4.377, 3.09, 19.382], [1.537, 6.615, 21.687], [1.483, 4.809, 16.186], [8.147, 4.844, 19.876], [10.708, 1.308, 19.608], [9.577, 3.109, 19.411], [9.274, 4.873, 23.454], [4.069, 10.113, 21.491], [1.536, 3.116, 21.686], [0.474, 3.107, 17.942], [5.429, 8.192, 18.994], [10.618, 4.873, 19.649], [8.271, 3.172, 17.882], [2.263, 10.082, 16.034], [8.033, 6.597, 17.962], [10.568, 10.114, 23.083], [4.219, 6.573, 19.426], [1.218, 8.363, 23.504], [1.212, 1.367, 23.505], [5.318, 3.116, 23.082], [5.455, 4.994, 19.46], [1.216, 4.863, 23.504], [5.913, 10.218, 17.538], [4.025, 8.366, 23.446], [4.421, 10.12, 19.263], [10.567, 3.116, 23.08], [7.166, 8.484, 17.924], [5.791, 3.046, 17.909], [7.034, 1.437, 18.08], [6.792, 10.114, 21.684], [9.315, 6.617, 21.495], [0.883, 9.875, 17.895], [1.454, 8.223, 18.636], [3.302, 10.464, 17.662], [8.993, 10.228, 12.029], [1.895, 8.268, 15.434], [5.523, 0.701, 13.088], [3.682, 0.603, 13.138], [2.733, 5.685, 11.643], [3.072, 6.464, 17.844], [3.033, 6.225, 15.584], [1.445, 1.365, 16.08], [6.102, 10.354, 15.188], [0.73, 10.06, 12.913], [3.822, 10.395, 14.852], [0.728, 7.82, 13.545], [7.012, 8.275, 15.796], [1.017, 3.192, 14.839], [1.719, 7.626, 11.473], [9.368, 7.505, 14.617], [4.11, 4.134, 15.177]]}, "run_times": ["melt and quench of 2 cells with the learned potential PET-MAD, 64 runs (164 atoms): 2,820 to 4,438 s each on 4 vCPUs (AMD EPYC, Intel Xeon).", "r²SCAN relaxation in VASP, 128 runs (164 atoms): 998 to 4,667 s each on 16 vCPUs (AMD EPYC, Intel Xeon).", "HSE06 single point in VASP, 4 runs (164 atoms): 1,735 to 1,908 s each on 16 vCPUs (AMD EPYC, Intel Xeon)."]}